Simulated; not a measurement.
{"formula": "SrLu2S4", "space_group": "Pnma", "property": "refractive index and optical absorption", "method": {"name": "r²SCAN by independent particles, moved to HSE06's gap, without excitons, local fields, phonons or spin–orbit coupling", "program": "dft", "known_error": "In our tests on 54 crystals with direct gaps over 1.2 eV, it missed the refractive index measured below the gap by 3% on average, while Abbe numbers were about a quarter too high, and absorption near the edge was often only half the measured."}, "notes": ["The onsets share the error of HSE06's gap. In our tests on 150 semiconductors to which it gave 1 to 4 eV, HSE06 missed the measured gap by 0.3 eV on average, and was up to about 1 eV too narrow in ionic ones.", "The remaining notes are on the crystal's structure and ground state.", "The gap in r²SCAN is typically 20 to 30% too narrow, by our tests."], "values": {"refractive_index_at_long_wavelengths": 2.35, "electronic_permittivity": 5.52, "refractive_index_at_589_nm": 2.46, "refractive_index_at_589_nm_by_polarisation": {"along a": 2.42, "along b": 2.49, "along c": 2.47}, "birefringence_at_long_wavelengths": 0.051, "birefringence_at_589_nm": 0.065, "abbe_number": null, "onset_of_direct_absorption_at_1_per_μm_eV": 3.59, "onset_above_band_gap_eV": 0.89, "onset_of_direct_absorption_at_10_per_μm_eV": 4.19, "direct_absorption_at_589_nm_per_μm": 0, "efficiency_of_an_ideal_solar_cell_0.5_μm_thick_by_direct_absorption_percent": 1.4}, "structure": {"cell": {"a": 11.923, "b": 3.907, "c": 14.097}, "sites": [["Sr", "4c", 0.2404, 0.25, 0.1637], ["Lu", "4c", 0.0625, 0.25, 0.3894], ["Lu", "4c", 0.0824, 0.25, 0.9006], ["S", "4c", 0.0877, 0.25, 0.5763], ["S", "4c", 0.2951, 0.25, 0.8323], ["S", "4c", 0.374, 0.25, 0.528], ["S", "4c", 0.4733, 0.25, 0.2842]], "relaxed_in": "r²SCAN", "starting_structure": "a calculated one from the Materials Project"}, "ground_state": {"method": "r²SCAN", "program": "dft", "energy_above_hull_meV_per_atom": 0, "magnetic_order": "none"}, "notes_on_the_results": {"notes": ["Every transition is moved up by 0.56 eV, which makes the least direct gap 2.71 eV, as in HSE06. That is also its band gap.", "The transition across r²SCAN's least direct gap, at Γ, is forbidden or nearly so: its Kane energy 2|p|²/m is under 0.01 eV. The first transition at that point whose mean Kane energy is 1 eV or more lies 1.06 eV higher.", "Direct absorption that is under 1 per μm, but can still matter in a thick piece, begins at the least direct gap of 2.71 eV.", "Some polarisation reaches 1 per μm at 3.40 eV, and at 3.71 eV all of them do, a spread of 0.30 eV. By axis, it is first reached at 3.62 eV along a, 3.71 eV along b and 3.40 eV along c.", "Up to 10 eV, the mean ε₂, smoothed by 0.1 eV, has peaks of 8.4 at 5.0 eV and 7.8 at 7.7 eV.", "The mean index rises by 0.0896 from 656 to 486 nm, for an Abbe number of 16.3, which doesn't count, since the crystal absorbs at or near those wavelengths.", "Sunlight (AM1.5G) offers 3.9 mA/cm² above the band gap of 2.71 eV, of which a film 500 nm thick on a mirror, with no reflection at its front, absorbs 0.6. With only the radiative loss of a perfect absorber with that gap, a film's efficiency would be 1.4%."]}, "run_times": {"this_property": ["HSE06 single point with band energies (28 atoms, 24 k-points, bands at 2 k-points): 45 s on 32 vCPUs (AMD EPYC).", "r²SCAN single point with independent-particle optics (28 atoms, 24 k-points, 349 bands, k·p interpolation between the k-points): 5.1 min on 4 vCPUs (AMD EPYC).", "r²SCAN single point with independent-particle optics (28 atoms, 24 k-points, 1 k-point for the optics, 108 empty bands): 76 s on 4 vCPUs (AMD EPYC).", "Together these used 49 vCPU-minutes."]}}